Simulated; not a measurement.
{"formula": "MnPd4Ag", "space_group": "Pmmm", "property": "magnetic ground state among collinear orders", "method": {"name": "r²SCAN", "program": "dft", "known_error": "On metals of V to Ni other than oxides and halides in our tests, it told rightly whether a magnet has a net moment or is an antiferromagnet in 82 of 96, made strong magnets' net moments 14% too large on average, and gave moments to 13 of 22 that have no magnetic order. Its competing phases and elements may have used any of our builds. Put on one zero, their energies agreed within 0.13 meV per atom in nine of ten, but about one magnetic run in fifty ended in another state."}, "notes": ["The moments are spins alone, and a site's is that within a sphere whose radius is about 0.4 of its atom's shortest bond.", "Plain r²SCAN's moments in the antiferromagnetic metals that we tested were about right where the measured ones are large, but 1 to 2 μB too high where those are about 2 μB or less. Plain r²SCAN also gives moments, small or large, to many metals that have no magnetic order."], "caution": "Some of these results are doubtful; see the notes after them.", "structure": {"cell": {"a": 2.812, "b": 3.873, "c": 8.418}, "sites": [["Mn", "1a", 0, 0, 0], ["Pd", "2q", 0, 0, 0.3265], ["Pd", "2t", 0.5, 0.5, 0.1601], ["Ag", "1h", 0.5, 0.5, 0.5]], "relaxed_in": "r²SCAN", "starting_structure": "a calculated one from the Alexandria database"}, "values": {"magnetic_order": "antiferromagnetic", "kind_of_order_is_decided_in_this_method": true, "net_moment_μB_per_formula_unit": 0.0, "site_moments_μB": {"Mn": [4.18, -4.18]}, "list_of_orders": [{"order": "the ground state's order (spins opposed in all of the Mn–Mn pairs at 2.83 Å, none at 3.84 Å and all at 8.46 Å)", "energy_meV_per_magnetic_atom": -117}, {"order": "spins opposed in all of the Mn–Mn pairs at 2.83 Å, none at 3.84 Å and none at 8.46 Å", "energy_meV_per_magnetic_atom": -114}, {"order": "spins opposed in all of the Mn–Mn pairs at 2.83 Å, all at 3.84 Å and none at 8.46 Å", "energy_meV_per_magnetic_atom": -113}, {"order": "spins opposed in all of the Mn–Mn pairs at 2.83 Å, all at 3.84 Å and all at 8.46 Å", "energy_meV_per_magnetic_atom": -98}, {"order": "parallel spins", "energy_meV_per_magnetic_atom": 0}]}, "ground_state": {"method": "r²SCAN", "program": "dft", "energy_above_hull_meV_per_atom": 37}, "notes_on_the_results": {"notes": ["By their coarse meshes of k-points, the list's energies can be several meV off.", "Spins are opposed in all of the Mn–Mn pairs at 2.81 Å and in none at 3.87 Å. The spins form alternating (101) layers, 2.7 Å apart.", "This is the lowest state found from ten collinear starts. The list's distances and energies, per Mn, are from rougher runs with fewer k-points, on the structure relaxed from parallel spins. With the two compared states relaxed and with the full k-points, this state lies 111 meV per Mn below parallel spins. The list leaves out further states, from −87 up."]}}